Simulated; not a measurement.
{"title": "Diffusion of K through ZrN, by Zr vacancies", "series": ["Guests in ZrN, on the Zr site", "K in conducting nitrides, on a metal's site"], "method": "Plane-wave PAW DFT in our DFT code, in a neutral periodic cell of the ideal crystal, of fixed size, at 0 K, with no zero-point energy or spin–orbit coupling. The learned potential PET-OMat-S 1.0 proposed starting structures, and gives none of the values. r²SCAN relaxed them with quicker settings: a 2×2×2 k-mesh, a smearing of 0.2 eV, coarser grids, larger cores for a host's late metals, and plane waves that fade out around 390 eV. r²SCAN's energies are single points at those structures, on a 6×6×6 mesh (interpolated from a coarser one) with that cutoff at 510 eV and a search for lower electronic and magnetic states, and are extrapolated from a smearing of 0.1 eV to none. PBEsol, RPBE and optB86b-vdW gave single points on the coarse mesh, with spin only where r²SCAN has moments and with those structures stretched to each one's own lattice, and take r²SCAN's correction for the mesh.", "search": "The potential found 4 forms and tried 26 paths between them. r²SCAN then made 5 relaxations, screened the saddles that could matter by single points, and made 3 climbing-image elastic bands, from bent starts. No saddle's vibrations were calculated. The search allows one vacancy, within 5.9 Å of the guest, and at most one host atom on a wrong site, so it leaves out clusters of vacancies. This is diffusion through the perfect lattice, while in a real film grain boundaries are often much faster.", "definitions": "The migration barrier is the highest saddle of the lowest path found on which the guest can travel without end, over the defect's lowest form. The pair has to travel as a whole, so the vacancy must also get round the guest, or leave it and come back. A binding energy is positive where the two attract. The activation energies are the highest saddle over the lone guest on its site, with and without the cost of making the vacancy, and hold at low temperature while few guests are paired. But where a vacancy costs less than the binding energy, most guests on these sites are paired in equilibrium, so the one with equilibrium vacancies counts from the pair, and equals the migration barrier. Clusters aren't allowed for. A guest that prefers another sort of site has to pay that difference too. A removed host atom goes to a reservoir at either of two limits. Each is where the host meets that pure element (hexagonal close-packed Zr; N₂ gas) or, if that comes first, where the other element's vacancies cost nothing. Each method has its own limits, which are named as in r²SCAN. These are outer bounds, which ignore antisites, the host's other compounds and any that the guest would form. A relaxation volume is by how much the defect would swell a free crystal, and directions are on the conventional cell's three axes.", "known_errors": "Against measurements, the main method's activation energies with equilibrium vacancies, taken at a pure element's chemical potential or midway between the two and not at these records' narrower limits, were 51% off on average (2.25 eV, and at worst 101% too high, for Mo in MoSi₂) for 10 cases in TiC, ZrC, NbC, NiAl, MoSi₂, TiSi₂, CoSi₂ and TiN, and 9 were too high. That misses our mark for the values. The other functionals erred alike. The cell's size and the search's limits explain a part. The rest, which wasn't tested, is probably that real samples are off stoichiometry, and diffuse by clusters of defects or along boundaries. So diffusion in a real film may be many decades faster. The barrier wasn't checked apart from the other terms. In tests, a final mesh 1.6 times as dense moved 9 barriers by 0.01 eV on average (0.4% of their size, and 0.03 eV at most), and 21 vacancies' formation energies by 0.03 eV on average (1.4% of their size, and 0.13 eV at most). Cells of twice the size moved 14 barriers by 0.09 eV on average (3.0% of their size, and 0.39 eV at most), and 12 vacancies' formation energies by 0.07 eV on average (2.3% of their size, and 0.29 eV at most). VASP in our DFT code's place moved 7 barriers by 0.01 eV on average (0.3% of their size, and 0.02 eV at most), and 4 vacancies' formation energies by 0.01 eV on average (0.3% of their size, and 0.02 eV at most). The search can miss a lower path or form. Of 53 routes that a test searched again, twice as hard and with other potentials, 4 ended with a saddle or a resting form over 0.1 eV lower, and 2 with one that much higher, by up to 23% of the barrier. Binding energies are less sure in proportion. The denser mesh moved 7 of them by 0.03 eV on average (9% of their size, and 0.06 eV at most), and the larger cells moved 10 by 0.04 eV (10%, and 0.14 eV at most).", "host": {"name": "ZrN", "structure": "rock salt", "space_group": "Fm-3m (225)", "r²SCAN lattice constants, Å": [4.586, 4.586, 4.586], "r²SCAN bulk modulus, GPa": 262, "supercell": "128 sites, at least 12.97 Å from their images", "formation energy, eV per atom": {"r²SCAN": -1.94, "PBEsol": -1.94, "RPBE": -1.54, "optB86b-vdW": -1.95}, "r²SCAN mean Bader charges, e": {"Zr": 1.98, "N": -1.98}, "r²SCAN chemical potentials, in eV from the pure elements'": {"Zr-rich (where N vacancies cost nothing)": {"Zr": -0.4, "N": -3.48}, "N-rich (where Zr vacancies cost nothing)": {"Zr": -2.62, "N": -1.26}}}, "values": {"migration barrier, eV": {"r²SCAN": 4.12, "PBEsol": 4.22, "RPBE": 3.92, "optB86b-vdW": 4.17}, "vacancy's formation energy, eV": {"against pure Zr": {"r²SCAN": 2.62, "PBEsol": 3.44, "RPBE": 2.42, "optB86b-vdW": 3.21}, "Zr-rich (where N vacancies cost nothing)": {"r²SCAN": 2.22, "PBEsol": 2.97, "RPBE": 1.97, "optB86b-vdW": 2.82}, "N-rich (where Zr vacancies cost nothing)": {"r²SCAN": 0.0, "PBEsol": 0.0, "RPBE": 0.0, "optB86b-vdW": 0.0}}, "activation energy with equilibrium vacancies, eV": {"Zr-rich (where N vacancies cost nothing)": {"r²SCAN": 6.32, "PBEsol": 7.17, "RPBE": 5.85, "optB86b-vdW": 6.96}, "N-rich (where Zr vacancies cost nothing)": {"r²SCAN": 4.12, "PBEsol": 4.22, "RPBE": 3.92, "optB86b-vdW": 4.17}}, "binding energy of the lowest pair, eV": {"r²SCAN": 0.01, "PBEsol": 0.03, "RPBE": 0.04, "optB86b-vdW": 0.03}, "activation energy at a fixed concentration of vacancies, eV": {"r²SCAN": 4.11, "PBEsol": 4.19, "RPBE": 3.88, "optB86b-vdW": 4.14}, "r²SCAN binding energy of a pair 5.62 Å apart, eV": 0.01, "the path's highest hop that moves the guest": {"in which": "the guest moves 3.02 Å", "its top over the lowest pair, eV": {"r²SCAN": 2.47, "PBEsol": 2.49, "RPBE": 2.22, "optB86b-vdW": 2.49}}, "directions": "That barrier is for travel in all three dimensions.", "agreement": "r²SCAN, PBEsol, RPBE and optB86b-vdW put the migration barrier from 3.92 to 4.22 eV, a spread of 7% of r²SCAN's value."}, "rates": {"about": "Each is log₁₀ of a rate in s⁻¹, as ν exp(−E/kT) with that functional's energy. ν is 4.6 THz, the frequency in a sine-shaped well of the limiting hop's r²SCAN height, length and mass. That leaves out the entropy and the number of equivalent hops, which can add two or more decades, and an error of 0.1 eV is 0.75 decades at 400 °C.", "one pair's passages over the highest saddle": {"100 °C": {"r²SCAN": -42.9, "PBEsol": -44.4, "RPBE": -40.2, "optB86b-vdW": -43.7}, "400 °C": {"r²SCAN": -18.2, "PBEsol": -19.0, "RPBE": -16.7, "optB86b-vdW": -18.6}, "800 °C": {"r²SCAN": -6.7, "PBEsol": -7.2, "RPBE": -5.7, "optB86b-vdW": -6.9}}}, "the lowest form, in r²SCAN": {"form": "The guest is on a site of Zr, 0.01 Å from its centre. Empty site: Zr (5.6 Å from the guest).", "guest's nearest atoms' distances, Å": {"N": [2.45, 2.45, 2.45, 2.46, 2.46, 2.46]}, "guest's Bader charge, e": 0.61, "guest's Bader volume, Å³": 12.5, "guest's moment, μB": 0.0, "relaxation volume, Å³": 3.3, "atoms around the guest (x y z from it, Å)": "N 0.01 0.01 2.45; N 2.45 0.00 0.00; N 0.00 2.45 0.00; N -2.46 0.00 -0.01; N 0.00 -2.46 -0.01; N -0.01 -0.01 -2.46; Zr 0.00 -2.28 2.29; Zr -2.28 0.00 2.29; Zr 2.28 2.28 -0.06; Zr 2.29 -2.29 -0.01; Zr -2.29 2.29 -0.01; Zr 2.29 0.00 -2.29; Zr 0.00 2.29 -2.29; Zr -2.29 -2.29 -0.01; Zr -2.29 0.00 -2.30; Zr 0.00 -2.29 -2.30; Zr 0.05 2.29 2.34; Zr 2.29 0.05 2.34"}, "the highest saddle, in r²SCAN": {"on a hop in which": "an atom of Zr moves 3.11 Å", "that atom's nearest atoms' distances, Å": {"N": [2.01, 2.01, 2.31, 2.33], "K": [2.51]}, "guest's nearest atoms' distances, Å": {"N": [2.37, 2.38, 2.39, 2.49, 2.49, 2.63], "Zr": [2.51]}, "guest's Bader charge, e": 0.59, "guest's Bader volume, Å³": 12.1, "guest's moment, μB": 0.0, "relaxation volume, Å³": 9.3, "atoms around the guest (x y z from it, Å)": "N -0.11 0.10 -2.36; N 2.38 0.10 0.13; N -0.10 -2.38 0.12; N -0.22 2.47 0.18; N -2.48 0.21 0.17; Zr -1.22 1.19 1.84; N 0.10 -0.10 2.62; Zr -0.11 -2.20 -2.19; Zr 2.20 0.10 -2.19; Zr 2.20 -2.21 0.12; Zr 2.14 2.38 0.18; Zr -2.38 -2.14 0.17; Zr -0.11 2.39 -2.19; Zr -2.40 0.11 -2.20; Zr -0.12 -2.24 2.41; Zr 2.24 0.12 2.41"}, "path": {"about": "Energies here are r²SCAN's with the quicker settings, over form A, which is the lowest with the final ones. These hops can be repeated without end, and each round advances the guest by 1.62 Å along [1 0 1] on average.", "forms": {"A": {"energy, eV": 0.0, "form": "The guest is on a site of Zr, 0.01 Å from its centre. Empty site: Zr (5.6 Å from the guest)."}, "B": {"energy, eV": 0.23, "form": "The guest is on a site of Zr, 0.11 Å from its centre. Empty site: Zr (3.1 Å from the guest)."}}, "hops": [{"from": "B", "to": "B", "in which": "an atom of Zr moves 3.11 Å", "top, eV": 4.09}, {"from": "B", "to": "B", "in which": "the guest moves 3.02 Å", "top, eV": 2.49}]}, "run_times": ["r²SCAN relaxation of the perfect supercell, in our DFT code (128 atoms): 57 s on 16 vCPUs (AMD EPYC).", "r²SCAN single points at the full cutoff, on the fine mesh with a search for lower electronic states, and on the coarse mesh, in our DFT code, 2 runs (127 to 128 atoms): 792 to 1,172 s each on 16 vCPUs (AMD EPYC, Intel Xeon).", "single points in PBEsol, RPBE, optB86b-vdW, in our DFT code, 2 runs (127 to 128 atoms): 121 to 134 s each on 8 vCPUs (AMD EPYC).", "relaxations of a reference crystal or molecule in each functional, in our DFT code, 8 runs (2 atoms): 6 to 15 s each on 8 vCPUs (AMD EPYC).", "a search for forms and paths with the learned potential PET-OMat-S 1.0, which only proposes structures (127 atoms): 253 s on 8 vCPUs (Intel Xeon).", "a stretch of the search for the lowest path, which is many r²SCAN relaxations and elastic bands, in our DFT code (127 atoms): 75 s on one H100.", "r²SCAN single points at the full cutoff, on the fine mesh with a search for lower electronic states, and on the coarse mesh, in our DFT code, 4 runs (127 to 128 atoms): 33 to 44 s each on one H100.", "single points in PBEsol, RPBE, optB86b-vdW, in our DFT code, 2 runs (127 to 128 atoms): 11 to 24 s each on one H100.", "a search for single sites' forms with the learned potential PET-OMat-S 1.0, which only proposes structures, 2 runs (127 to 128 atoms): 60 to 369 s each on 4 vCPUs (AMD EPYC).", "r²SCAN relaxations of one site, in our DFT code, 2 runs (127 to 128 atoms): 60 to 82 s each on 8 vCPUs (AMD EPYC, AMD EPYC 9755)."]}